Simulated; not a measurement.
{"formula": "Sn2P2Se6", "space_group": "Pc", "property": "Mössbauer parameters", "of": {"nucleus": "119Sn"}, "method": {"name": "r²SCAN+rVV10", "program": "dft", "known_error": "In our tests its isomer shifts missed 27 measured ones by 0.12 mm/s on average, and its splittings were typically a quarter off, and too large for tin(II)."}, "notes": ["The parameters are for atoms at rest. Velocities are for the γ ray of 23.87 keV. The splitting has the sign of eQVzz, for the excited level's tabulated quadrupole moment Q of −132 mb (Stone, IAEA, INDC(NDS)-0833, 2021). A site's number counts its element's sites in the structure's order.", "The isomer shift is against CaSnO₃ or SnO₂, from the density at the nucleus by a straight line that is fitted to the measured shifts of 27 sites. How well it ranks similar crystals hasn't been tested.", "Spin–orbit coupling is left out, which can move the gradients at and beside Sn. In our tests it moved some heavy elements' by next to nothing, and Bi's in Bi₂Se₃ by over half.", "The remaining notes are on the crystal's structure and ground state.", "The gap in r²SCAN+rVV10 is typically 20 to 30% too narrow, by our tests."], "values": {"sites": {"Sn1": {"isomer_shift_mm_per_s": 3.75, "quadrupole_splitting_mm_per_s": 0.48, "Vzz_1e21_V_per_m2": -5.63, "asymmetry": 0.37, "Vzz_axis": "at 14° to its shortest bond (to Se)"}, "Sn2": {"isomer_shift_mm_per_s": 3.77, "quadrupole_splitting_mm_per_s": 0.63, "Vzz_1e21_V_per_m2": -7.06, "asymmetry": 0.67, "Vzz_axis": "at 38° to its shortest bond (to Se)"}}, "mean_isomer_shift_mm_per_s": 3.76}, "structure": {"cell": {"a": 6.867, "b": 7.735, "c": 11.946, "beta": 124.34}, "sites": [["Sn", "2a", 0, 0.119, 0], ["Sn", "2a", 0.4584, 0.3644, 0.5079], ["P", "2a", 0.0752, 0.3597, 0.6459], ["P", "2a", 0.3231, 0.1463, 0.7748], ["Se", "2a", 0.094, 0.0602, 0.2617], ["Se", "2a", 0.3137, 0.4429, 0.1558], ["Se", "2a", 0.481, 0.0552, 0.6674], ["Se", "2a", 0.5696, 0.2519, 0.9772], ["Se", "2a", 0.8276, 0.2421, 0.4472], ["Se", "2a", 0.9042, 0.4529, 0.7437]], "relaxed_in": "r²SCAN+rVV10", "starting_structure": "a calculated one from the Materials Project"}, "ground_state": {"method": "r²SCAN+rVV10", "program": "dft", "energy_above_hull_meV_per_atom": 10, "magnetic_order": "none"}, "notes_on_the_results": {"notes": ["By Löwdin's projections, Sn1's valence shell holds 1.92 s and 1.67 p electrons, of which the p orbital along the axis of Vzz holds 0.59 electrons, and the two across it 0.54 each on average; Sn2's valence shell holds 1.92 s and 1.67 p electrons, of which the p orbital along the axis of Vzz holds 0.61 electrons, and the two across it 0.53 each on average. These counts move charge from anions to cations, so they compare only between sites with like neighbours, and to about 0.03 electron. In our tests an imbalance of under 0.2 electron followed the gradient poorly. In a few test crystals an s electron was worth about +3.6 mm/s of shift, and a p electron −0.4."]}, "run_times": {"this_property": ["r²SCAN+rVV10 single point with electric field gradients (20 atoms, 72 k-points): 27 s on 16 vCPUs (AMD EPYC).", "r²SCAN+rVV10 single point (20 atoms, 72 k-points): 41 s on 16 vCPUs (AMD EPYC).", "Together these used 18 vCPU-minutes."]}}